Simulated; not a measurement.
{"formula": "YRhPtAu", "space_group": "Pmmm", "property": "Bader charges", "method": {"name": "r²SCAN, with Bader's analysis of the density", "program": "our DFT code", "known_error": "In our tests on over 100 crystals, our DFT code's and VASP's mean charges of an element differed by 0.01 e in the median, and by about 0.3 e at most, in perchlorates, where our DFT code's match a calculation with all the electrons."}, "notes": ["A Bader charge is not an oxidation state: in a salt it's usually smaller, and in an alloy it also counts how the atoms share the space.", "Our own script averages the atoms' charges, and gives any maximum of the density on a bond between two like atoms of a non-metal or metalloid to those atoms.", "Electrons between the atoms, as in an electride, count as an atom's unless the density has a maximum there.", "The values leave out spin–orbit coupling."], "values": {"mean_charges_e": {"Y": 1.76, "Rh": -0.42, "Pt": -0.78, "Au": -0.56}, "mean_basin_volumes_Å3": {"Y": 12.6, "Rh": 17.7, "Pt": 20.1, "Au": 19.4}}, "structure": {"cell": {"a": 3.99, "b": 4.147, "c": 4.216}, "sites": [["Y", "1a", 0, 0, 0], ["Rh", "1f", 0.5, 0.5, 0], ["Pt", "1d", 0.5, 0, 0.5], ["Au", "1g", 0, 0.5, 0.5]], "relaxed_in": "r²SCAN", "starting_structure": "a calculated one from the Alexandria database"}, "ground_state": {"method": "r²SCAN", "program": "our DFT code", "energy_above_hull_meV_per_atom": 11, "magnetic_order": "none"}, "run_times": {"this_property": ["Our DFT code, r²SCAN single point with Bader charges (4 atoms, 2,904 k-points): 29 s on 4 vCPUs (AMD EPYC)."]}}